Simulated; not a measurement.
{"formula": "NbPCl10", "space_group": "P-1", "property": "refractive index and optical absorption", "method": {"name": "r²SCAN+rVV10 by independent particles, moved to HSE06's gap, without excitons, local fields, phonons or spin–orbit coupling", "program": "dft", "known_error": "In our tests on three crystals of molecules or rare-gas atoms the refractive index was 6 to 9% too high, partly because their relaxed cells are denser than the measured ones."}, "notes": ["The onsets rest on HSE06's gap, which is too narrow in such crystals, and leave out excitons, which lower a real edge and so take back much of that error, or reverse it. In our two tests, that gap lay 0.3 and 0.4 eV above the measured edge of absorption.", "Coordinates of k are in the reciprocal axes of the conventional cell.", "The remaining notes are on the crystal's structure and ground state.", "In a crystal of molecules, the gap in r²SCAN+rVV10 was typically 35 to 45% narrower than by G₀W₀ in our tests."], "values": {"refractive_index_at_long_wavelengths": 1.97, "electronic_permittivity": 3.9, "refractive_index_at_589_nm": 2.07, "refractive_index_at_589_nm_by_polarisation": {"at 8° from b": 2.05, "at 25° from a": 2.07, "at 18° from c": 2.08}, "birefringence_at_long_wavelengths": 0.02, "birefringence_at_589_nm": 0.025, "abbe_number": 13, "onset_of_direct_absorption_at_1_per_μm_eV": 3.54, "onset_above_band_gap_eV": 0.17, "onset_of_direct_absorption_at_10_per_μm_eV": 3.71, "direct_absorption_at_589_nm_per_μm": 0, "efficiency_of_an_ideal_solar_cell_0.5_μm_thick_by_direct_absorption_percent": 1.1}, "structure": {"cell": {"a": 6.773, "b": 7.131, "c": 13.283, "alpha": 89.93, "beta": 87.75, "gamma": 105.63}, "sites": [["Nb", "1a", 0, 0, 0], ["Nb", "1b", 0, 0, 0.5], ["P", "2i", 0.3729, 0.5909, 0.24], ["Cl", "2i", 0.0893, 0.0069, 0.3269], ["Cl", "2i", 0.1204, 0.2797, 0.8947], ["Cl", "2i", 0.1063, 0.5209, 0.3111], ["Cl", "2i", 0.1353, 0.8115, 0.8834], ["Cl", "2i", 0.2449, 0.3034, 0.5198], ["Cl", "2i", 0.2509, 0.8335, 0.5357], ["Cl", "2i", 0.3152, 0.0808, 0.0806], ["Cl", "2i", 0.336, 0.5846, 0.0954], ["Cl", "2i", 0.4729, 0.1509, 0.7203], ["Cl", "2i", 0.4764, 0.5954, 0.7233]], "relaxed_in": "r²SCAN+rVV10", "starting_structure": "a measured one from the Crystallography Open Database"}, "ground_state": {"method": "r²SCAN+rVV10", "program": "dft", "energy_above_hull_meV_per_atom": 0, "magnetic_order": "none"}, "notes_on_the_results": {"notes": ["Every transition is moved up by 0.83 eV, which makes the least direct gap 3.37 eV, as in HSE06. That is also its band gap.", "The transition across r²SCAN+rVV10's least direct gap, at the zone-boundary point k = (0.5, 0, 0), is forbidden or nearly so: its Kane energy 2|p|²/m is under 0.01 eV. The first transition at that point whose mean Kane energy is 1 eV or more lies 0.59 eV higher.", "Some polarisation reaches 1 per μm at 3.51 eV, and at 3.63 eV all of them do, a spread of 0.12 eV. The first polarisation lies at 10° from a and the last perpendicular to the ac plane, 82° apart.", "Up to 10 eV, the mean ε₂, smoothed by 0.1 eV, has peaks of 7.5 at 4.4 eV, 3.5 at 7.0 eV, 5.3 at 8.3 eV and 2.9 at 9.4 eV.", "The remaining notes are on the crystal's structure and ground state.", "Its volume ends 7% smaller than in the measured structure from which it began. The calculation leaves out thermal and zero-point expansion."]}, "run_times": {"this_property": ["HSE06 single point with band energies (24 atoms, 18 k-points, bands at 7 k-points): 28 s on 32 vCPUs (AMD EPYC).", "r²SCAN+rVV10 single point with independent-particle optics (24 atoms, 32 k-points, 8-point k-mesh for the optics, 210 bands, k·p interpolation between the k-points): 20 s on 16 vCPUs (AMD EPYC).", "r²SCAN+rVV10 single point with independent-particle optics (24 atoms, 32 k-points, 1 k-point for the optics, 59 empty bands): 22 s on 16 vCPUs (AMD EPYC).", "Together these used 26 vCPU-minutes."]}}